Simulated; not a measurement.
{"formula": "PNF2", "space_group": "Cmc2_1", "property": "point defect", "of": {"defect": "interstitial Cu"}, "method": {"name": "HSE06 supercell at one k-point, with the atoms held where r²SCAN+rVV10 left them after a search in PBEsol, and corrected for its size", "program": "VASP 6.6.1, with our DFT code for the band gap and the permittivities, and pydefect 0.10.1 for the correction"}, "notes": ["Charges from +3 to −1 were calculated, in a supercell of 64 atoms whose images lie 9.8 Å apart. There, at one mean-value k-point, away from Γ, VASP relaxed eleven defect structures with PBEsol, and then, with r²SCAN+rVV10, the best at each charge that the defect held. A relaxation stops, often at its first step in the second functional, once it is predicted to gain under 4 meV more in the first or 8 meV in the second, and that gain is counted. One that runs out of steps may have up to 50 meV left. The size correction (after Kumagai and Oba) uses a static permittivity of 2.6 to 4.9 by axis.", "VASP then ran HSE06 on four of the defect's structures and on the perfect cell, with the atoms held. Those are the states that were stable in r²SCAN or might become so, with any other spin that lay lowest in PBEsol but that neither of the two could hold, and the hybrid hasn't tested any other charge. The valence-band top is the perfect cell's highest level, moved by r²SCAN's step from its k-point to the true top, and the gap of 7.7 eV is HSE06's by our DFT code.", "Where Cu has a partly filled d or f shell, its levels are less sure, since its structures and spins come from semilocal functionals, and a hybrid too can misplace such a shell.", "The remaining notes are on the crystal's structure and ground state.", "The gap of a halide in r²SCAN+rVV10 is typically 25 to 35% too narrow, by our tests."], "caution": "Some of these results are doubtful; see the notes after them.", "values": {"host_band_gap_eV": 7.66, "stable_charges": [1, -1], "transition_levels": [{"charges": "+1/-1", "above_valence_band_eV": 3.9, "below_conduction_band_eV": 3.76}]}, "structure": {"cell": {"a": 8.373, "b": 5.143, "c": 4.907}, "sites": [["P", "4a", 0, 0.144, 0], ["N", "4a", 0, 0.0999, 0.3135], ["F", "8b", 0.1399, 0.3279, 0.9304]], "relaxed_in": "r²SCAN+rVV10", "starting_structure": "a calculated one from the Materials Project"}, "ground_state": {"method": "r²SCAN+rVV10", "program": "our DFT code", "energy_above_hull_meV_per_atom": 0, "magnetic_order": "none"}, "notes_on_the_results": {"notes": ["As the Fermi level rises through the gap, the defect's charge goes from +1 to −1. (+1/−1) lies 3.90 eV above the valence-band top and 3.76 eV below the conduction-band bottom. It takes more than one electron at once (negative U), and there the charge 0 lies 0.90 eV higher.", "Counting from the valence-band top, the study from r²SCAN+rVV10's energies, in the same gap, has (+1/−1) at 3.78 eV.", "At a charge of +1, it has 2 N at 1.89 Å, and one F atom has moved 1.4 Å away from it. At a charge of −1, it has 1 N at 1.93 Å, 1 P at 2.11 Å and 1 F at 2.31 Å, and one F atom has moved 2.6 Å away from it.", "At a charge of −1, HSE06 leaves a force of 0.7 eV/Å, net of any in the perfect cell, on an atom, so that state might gain up to some tenths of an eV by relaxing.", "Only its likeliest places were calculated, so a lower one may have been missed. At a charge of −1 it has pushed one F so far that it may have taken that atom's site, and left that atom as the interstitial. The two may then cost less apart. Only the nearest neighbours are listed, so longer bonds may be left out.", "HSE06 often makes so wide a gap too narrow, by a few tenths of an eV or, in the widest, by over 2 eV, so levels may lie further from one edge or both than is given, and one just inside the true gap may be missed."], "on_the_method": {"known_error": "This sort of defect wasn't checked systematically, but donors' levels deeper than 0.1 eV were 0.3 eV from measured ones on average, and anion vacancies' 0.5 eV."}}, "run_times": {"this_property": ["Our DFT code, r²SCAN single point, 2 runs (8 atoms): 6 s (96 k-points) and 10 s (392 k-points) on 4 vCPUs (AMD EPYC).", "Our DFT code, r²SCAN single point with band energies, 2 runs (8 atoms, 96 k-points): 6 s (bands at 12 k-points) and 12 s (bands at 113 k-points) on 4 vCPUs (AMD EPYC).", "Our DFT code, HSE06 single point with band energies (8 atoms, 64 k-points, bands at 3 k-points): 26 s on 16 vCPUs (AMD EPYC).", "Our DFT code, r²SCAN single point with band energies (8 atoms, 180 k-points, bands at 4 k-points): 5 s on 4 vCPUs (AMD EPYC).", "Our DFT code, r²SCAN DFPT Γ-point phonons, permittivity and Born charges with their ground state (8 atoms, 96 k-points, further k-points of its own for the field's response): 13 s on 16 vCPUs (AMD EPYC).", "pydefect, finite-size charge corrections, 17 runs: 2 to 3 s each on 4 vCPUs (AMD EPYC), summing to 37 s.", "Its runs, timed or not, include those on the perfect crystal, and the semilocal search for the defect's structures."]}}